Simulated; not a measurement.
{"formula": "PtCuSn2", "space_group": "P-3m1", "property": "surface energy and work function", "of": {"face": "(0 0 0 1)", "termination": "half a plane of Cu, with Sn at 1.31 Å beneath it as cut"}, "method": {"name": "r²SCAN on a slab", "program": "dft", "known_error": "In our r²SCAN tests, work functions were 0.2 eV too low on average and up to 0.7 (37 faces of 16 crystals), and five elements' mean surface energies within 21% of measurement; compounds' are untested."}, "notes": ["The surface stress is rough: in our test on one face of a metal, it went from 0.8 to 1.9 N/m with the mesh and the thickness.", "The cut leaves half of one plane on each side, and a face that ends in a whole plane can have very different values.", "The cut breaks 20.2 Cu–Sn (2.72 Å) and 6.7 Pt–Cu (2.63 Å) bonds per nm², for the two new faces together.", "The slab is bare and stoichiometric. A learned potential (PET-OMat) chose its cut and starting positions, from which r²SCAN relaxed it. A reconstruction may have been missed, and no other thickness was tried.", "The values leave out spin–orbit coupling."], "values": {"surface_energy_J_per_m2": 1.23, "work_function_eV": 4.36, "tensile_surface_stress_averaged_over_directions_N_per_m": 1.3, "outer_atoms_move_out_from_slab_middle_A": {"Cu": -0.2}}, "structure": {"cell": {"a": 4.139, "c": 5.259}, "sites": [["Pt", "1a", 0, 0, 0], ["Cu", "1b", 0, 0, 0.5], ["Sn", "2d", "1/3", "2/3", 0.2517]], "relaxed_in": "r²SCAN", "starting_structure": "a calculated one from the Open Quantum Materials Database", "slab": {"atoms": 24, "thickness_A": 15.8, "surface_cell": {"a": 4.14, "b": 7.17, "gamma": 90.0}}}, "ground_state": {"method": "r²SCAN", "program": "dft", "energy_above_hull_meV_per_atom": 7, "magnetic_order": "none"}, "notes_on_the_results": {"notes": ["Another cut of this face gives 1.22 J/m², as the mean of its two sides."]}, "run_times": {"this_property": ["The learned potential PET-OMat, first guess at the structure, which DFT may not use (4 atoms): 10 s on 4 vCPUs (AMD EPYC).", "The learned potential PET-OMat, screening and relaxations of candidate slabs, 3 runs (at most 112 atoms): from 31 s (1 face) to 2.4 min (12 faces) on 16 vCPUs (AMD EPYC), summing to 3.9 min.", "r²SCAN relaxation in a fixed cell, 5 runs (cell with vacuum): from 16 s (16 atoms, 63 k-points, 5 steps) to 3.2 min (40 atoms, 30 k-points, 5 steps) on 16 vCPUs, summing to 6.2 min.", "r²SCAN single point, 6 runs: from 13 s (8 atoms, 1,456 k-points) to 2.4 min (40 atoms, 63 k-points, cell with vacuum) on 16 vCPUs, summing to 6.4 min.", "r²SCAN single point, 4 runs: from 30 s (4 atoms, 2,548 k-points) to 3.2 min (4 atoms, 4,312 k-points) on 4 vCPUs (Intel Xeon), summing to 7.2 min.", "Together these used 4.9 vCPU-hours.", "These runs were for 5 cuts of its faces together."]}}